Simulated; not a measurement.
{"formula": "LaSe", "space_group": "Fm-3m", "property": "the formation energy and the cohesive energy", "method": {"name": "the RPA on formation and cohesion, starting from the crystal as relaxed in r²SCAN+rVV10", "program": "VASP 6.6.1", "as_run": ["VASP calculated the energy by the RPA, with exact exchange, on r²SCAN's orbitals, for the structure that r²SCAN+rVV10 relaxed, and moved no atom."], "by_quantity": ["formation energy: RPA"], "in_general": "Exact exchange plus correlation in the random-phase approximation (RPA), on r²SCAN's orbitals, for the relaxed crystal, its elements and most free atoms, without vibrations. It takes metals and magnets. In our tests it missed 41 measured formation enthalpies by 0.05 eV per atom on average, and r²SCAN by 0.07. Twelve light insulators' cohesive energies were 0.1 to 0.4 eV per atom below the measurements in Goldzak et al. (2022). VASP gives the exchange and correlation energies. In a second check, our DFT code repeats them for the crystal and most elements, but no free atom. Our own scripts combine and extrapolate runs with several cutoffs, k-meshes, boxes and frozen cores.", "caveats": ["The error is judged from the changes with the k-mesh and from tests against a second program. It leaves out the RPA's own error.", "The RPA's orbitals, r²SCAN's and not PBEsol's, were chosen here partly because they matched measured energies and volumes slightly better, in tests that may have included this crystal."]}, "notes": ["VASP calculated the energy by the RPA, with exact exchange, on r²SCAN's orbitals, for the structure that r²SCAN+rVV10 relaxed, and moved no atom.", "The exact exchange has a correction for the frozen outer core of Se, from separate runs with and without those shells in the valence.", "The error is judged from the changes with the k-mesh and from tests against a second program. It leaves out the RPA's own error. Between two forms of one formula the elements cancel, which usually leaves an error of 0.01 to 0.025 eV per atom. The calculations went as far as 216 k-points for LaSe, with reduced cutoffs on the finest mesh."], "values": {"formation_energy_by_the_RPA_in_eV_per_atom": -2.11, "cohesive_energy_by_the_RPA_in_eV_per_atom": null}, "structure": {"cell": {"a": 6.08}, "sites": [["La", "4a", 0, 0, 0], ["Se", "4b", 0.5, 0.5, 0.5]], "relaxed_in": "r²SCAN+rVV10", "starting_structure": "a measured one from the Crystallography Open Database"}, "notes_on_the_results": {"notes": ["Formation energy by the RPA: −2.11 ± 0.03 eV per atom, from double hcp La (space group P6_3/mmc) and trigonal Se (space group P3_121), whose energies were found beforehand. Solid La and Se are as r²SCAN+rVV10 relaxed them.", "r²SCAN+rVV10 itself gives a formation energy of −2.274 eV per atom.", "There is no cohesive energy by the RPA, since this set-up has no energy for a free atom of La. r²SCAN+rVV10 itself gives a cohesive energy of 5.74 eV per atom."], "on_the_method": {"uncertainty_of_the_calculation": {"formation energy": "0.03 eV per atom"}}}, "run_times": {"this_calculation": ["Choice of k-meshes: 2 s on 4 vCPUs (AMD EPYC).", "VASP, r²SCAN ground state (2 atoms, 18×18×18 k-mesh): 34 s on 16 vCPUs (Intel Xeon).", "VASP, RPA@r²SCAN total energy with its ground state (2 atoms, 32 k-points, 400 eV cutoff, all bands, 267 eV response cutoff): 3.5 min on 16 vCPUs (Intel Xeon).", "VASP, EXX@r²SCAN energy with its ground state, 2 runs (2 atoms, 32 k-points): 31 to 69 s each on 16 vCPUs.", "VASP, RPA@r²SCAN total energy at reduced cutoffs with its ground state, 3 runs (2 atoms, 320 eV cutoff, bands to 151 eV, 103 eV response cutoff): from 34 s (5×5×5 k-mesh) to 2.2 min (6×6×6 k-mesh) on 16 vCPUs, summing to 3.4 min.", "Together these used 2.4 vCPU-hours."]}}